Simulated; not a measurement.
{"formula": "Ti4Ta2Nb2Mo", "space_group": "P-1", "property": "optical response and colour of a metal", "method": {"name": "r²SCAN", "program": "dft", "known_error": "In our tests on 21 metals, its reflectance near 633 nm missed the measured one by 4 percentage points in the median, but by 19 to 28 in copper, TiN and AuAl₂, and in an earlier test by 38 in VN."}, "notes": ["The spectrum is that of independent particles, without local fields or spin–orbit coupling. The free electrons' damping isn't calculated, but taken as 0.1 eV. The transitions between bands are smeared by 0.1 eV, and their lifetimes, which would smooth peaks and dips, are left out.", "A reflectance is a flat surface's at normal incidence, and the colour is that of its mirror reflection in daylight. They and ε are means over polarisations. The film is free-standing and has that mean ε, and the sunlight is AM1.5G. The sphere is far smaller than the wavelength, and a value for a range is a mean over photon energy. The dip is the lowest clear local minimum from 390 to 750 nm, and its place is only rough.", "The lowest plasmon is taken as the first energy at which ε₁ rises through zero with an ε₂ under 2, or under 5 if that zero is sharp. The strongest peak of energy loss can lie far higher. Over 8 eV ε₁ often grazes zero, so the plasmon can be many eV wide, and another zero could have counted. Its energy hasn't been tested against measurement."], "structure": {"cell": {"a": 5.392, "b": 5.384, "c": 5.42, "alpha": 95.28, "beta": 94.31, "gamma": 94.32}, "sites": [["Ti", "2i", 0.2201, 0.5877, 0.8942], ["Ti", "2i", 0.4175, 0.1034, 0.7762], ["Ta", "2i", 0.1037, 0.7745, 0.4214], ["Nb", "2i", 0.3287, 0.3304, 0.327], ["Mo", "1a", 0, 0, 0]], "relaxed_in": "r²SCAN", "starting_structure": "a calculated one from the Alexandria database"}, "values": {"unscreened_plasma_energy_of_free_electrons_eV": 3.92, "least_unscreened_plasma_energy_over_polarisations_eV": 3.62, "polarisation_of_plasmon_and_onset": "in the direction in which the crystal conducts best", "lowest_plasmon_eV": 9.99, "interband_onset_eV": null, "reflectance_percent": {"450 nm": 50, "550 nm": 49, "633 nm": 56, "650 nm": 57}, "permittivity_at_633_nm": {"ε1": -3.8, "ε2": 16}, "dip_in_reflectance": {"wavelength_nm": 530, "reflectance_percent": 49}, "interband_ε2": {"0.5 eV": 124, "0.75 eV": 75, "1 eV": 53, "1.25 eV": 35, "1.5 eV": 25, "2 eV": 16, "3 eV": 18, "5 eV": 13}, "plasmonic_quality_−ε1/ε2_at_633_nm": 0.24, "colour_CIELAB": {"L*": 76, "a*": 4, "b*": 0, "C*": 4}, "sunlight_absorbed_by_an_opaque_piece_percent": 36, "daylight_through_a_10_nm_film_percent": 27, "width_of_hyperbolic_range_eV": 0.0, "absorption_of_a_small_sphere_in_water_um2_per_um3": {"400 to 700 nm": 14, "700 to 1350 nm": 4.1}, "mean_interband_ε2_from_800_to_2500_nm": 57}, "ground_state": {"method": "r²SCAN", "program": "dft", "energy_above_hull_meV_per_atom": 43, "magnetic_order": "none"}, "notes_on_the_results": {"notes": ["The free electrons' plasma energy is 3.92 eV (4.4 at 51° from c, 3.7 at 40° from c and 3.6 at 35° from a). The plasmon is given for light polarised in the direction in which the crystal conducts best. That polarisation's ε₁ first rises through zero at 2.24 eV, but with an ε₂ of 15 that is too damped to count as a plasmon. The lowest zero that is sharp, or has little loss, is the plasmon at 9.99 eV.", "Up to 8 eV, the mean ε₂ of the transitions between bands has a local peak of 19 at 4.0 eV. For light polarised in the direction in which the crystal conducts best, the ε₂ of the transitions between bands is already over 1 at 0.3 eV, the lowest energy that is looked at, so no onset is given. A clear window, in which it stays under 1 just above the plasmon, is looked for only where the plasmon lies under 5 eV.", "At 633 nm, depending on the polarisation, the reflectance runs from 54 to 57%, a contrast of 3 points.", "The absorption of a small sphere of it in water has no strong, clear peak between 0.5 and 5 eV, but rises to 36 μm² per μm³ by 5 eV. The sphere's plasmon needs ε₁ near −3.5 and a small ε₂.", "From 2.07 eV to 2.24 eV, ε₁ is negative for one polarisation and positive for another, and that is the widest of several such stretches. But to count as hyperbolic it has to be larger in size than ε₂ in both, and no such range is 0.05 eV wide. Within that stretch it comes nearest at 2.16 eV, where ε is −1.2 + 15i at 42° from c and 1.4 + 18i at 41° from b."]}, "run_times": {"this_property": ["r²SCAN single point with independent-particle optics (9 atoms, 432 k-points, 151 bands, k·p interpolation between the k-points): 83 s on 16 vCPUs (AMD EPYC)."]}}